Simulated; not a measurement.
{"formula": "BaF2", "space_group": "Fm-3m", "property": "the optical frequencies, with the atoms that move in each", "method": {"name": "lattice dynamics at Γ, starting from the crystal as relaxed in r²SCAN", "program": "our DFT code", "run_in": "r²SCAN", "as_run": ["Our DFT code calculated the vibrations at Γ by perturbation theory in r²SCAN, for the relaxed crystal."], "in_general": "The harmonic frequencies at the zone centre of the primitive cell are calculated in the ground state's own method and magnetic order, for a metal or an insulator. They leave out the longitudinal shift, anharmonicity and the rest of the zone, so they can't show that a crystal is stable. Against 15 or more crystals' measurements, r²SCAN's and HSE06's highest frequency was typically 2 or 3% off, more if soft. Our DFT code gives the force constants, or VASP the forces on displaced atoms, from which our own scripts take them. The scripts impose the crystal's symmetry and the acoustic sum rule, and find the modes."}, "notes": ["Our DFT code calculated the vibrations at Γ by perturbation theory in r²SCAN, for the relaxed crystal."], "structure": {"cell": {"a": 6.195}, "sites": [["Ba", "4a", 0, 0, 0], ["F", "8c", 0.25, 0.25, 0.25]], "relaxed_in": "r²SCAN", "starting_structure": "a measured one from the Crystallography Open Database"}, "values": {"lowest_optical_vibration_at_Γ_in_cm⁻¹": 185, "highest_vibration_at_Γ_without_the_longitudinal_shift_in_cm⁻¹": 243}, "notes_on_the_results": {"notes": ["Optical vibrations at Γ in cm⁻¹, each with the element that has the largest share of its kinetic energy: 185 (×3, 78% F), 243 (×3, 100% F). In a polar crystal these are the transverse frequencies.", "Each element's frequency in cm⁻¹, if one of its atoms moved in every primitive cell, all in step, with the other atoms held, as a root mean square over sites and directions: Ba 86 and F 207. The root mean square of all the frequencies at Γ, with the three acoustic ones as zero, is 176 cm⁻¹."]}, "run_times": {"this_calculation": ["Our DFT code, r²SCAN DFPT Γ-point phonons with their ground state (3 atoms, 6×6×6 k-mesh): 6 s on 4 vCPUs (AMD EPYC)."]}}